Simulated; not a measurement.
{"formula": "Na2Cr2NpS6", "space_group": "C2/m", "property": "electric field gradients and quadrupole couplings", "method": {"name": "r²SCAN", "program": "dft", "known_error": "In our tests on 74 crystals, none a known magnet or with a U, 83 quadrupole couplings lay typically 10% from the measured ones, but small ones can be far off, and in four salts with nearly degenerate d orbitals Fe's Mössbauer splittings were mostly 1.6 to 3 times too large."}, "notes": ["The gradients are for atoms at rest. Vzz is the tensor's principal value of largest size. A coupling is the size of eQVzz/h, for the isotope's tabulated quadrupole moment Q (Stone, IAEA, INDC(NDS)-0833, 2021). A site's number counts its element's sites in the structure's order.", "Spin–orbit coupling is left out, which can move the gradients at and beside Np. In our tests it moved some heavy elements' by next to nothing, and Bi's in Bi₂Se₃ by over half.", "The remaining notes are on the crystal's structure and ground state.", "A partly filled 5f shell has several states in r²SCAN, and a calculation can end in one that is up to 0.1 eV per atom above the lowest, with another gap and another ranking of the magnetic orders.", "The ground state's moments on neptunium are the spins alone, without the orbital moments that spin–orbit coupling brings. The real moments on neptunium, and their order, may be quite different, or they may vanish.", "r²SCAN puts the filled 5f levels of neptunium too high and the empty ones too low, so the real gap may be much wider than r²SCAN's.", "r²SCAN can choose the wrong magnetic order, or give one to a crystal that really has none."], "values": {"sites": {"Na": {"Vzz_1e21_V_per_m2": -0.57, "asymmetry": 0.39, "Vzz_axis": "at 39° to its shortest bond (to S)", "isotope": "23Na", "quadrupole_coupling_size_MHz": 1.43, "highest_NQR_line_MHz": 0.733}, "Cr": {"Vzz_1e21_V_per_m2": -0.77, "asymmetry": 0.4, "isotope": "53Cr", "quadrupole_coupling_size_MHz": 2.78, "highest_NQR_line_MHz": 1.43}, "Np": {"Vzz_1e21_V_per_m2": null}, "S1": {"Vzz_1e21_V_per_m2": -5.58, "asymmetry": 0.35, "isotope": "33S", "quadrupole_coupling_size_MHz": 9.37, "highest_NQR_line_MHz": 4.78}, "S2": {"Vzz_1e21_V_per_m2": -5.46, "asymmetry": 0.42, "isotope": "33S", "quadrupole_coupling_size_MHz": 9.16, "highest_NQR_line_MHz": 4.71}}}, "structure": {"cell": {"a": 6.256, "b": 11.022, "c": 7.034, "beta": 107.03}, "sites": [["Na", "4g", 0, 0.1624, 0], ["Cr", "4h", 0, 0.3333, 0.5], ["Np", "2c", 0, 0, 0.5], ["S", "4i", 0.2927, 0, 0.2907], ["S", "8j", 0.2452, 0.182, 0.7056]], "relaxed_in": "r²SCAN", "starting_structure": "a calculated one from the Alexandria database"}, "ground_state": {"method": "r²SCAN", "program": "dft", "energy_above_hull_meV_per_atom": 12, "magnetic_order": "antiferromagnetic"}, "notes_on_the_results": {"notes": ["In 10²¹ V/m², Vzz comes out as +20.0 (asymmetry 0.05) at Np. That isn't given as a value, since the f shell may be partly filled, and this calculation can't be relied on for which of its orbitals are filled.", "The gradients are those of the magnetic state, whose order, uneven filling of the orbitals or slight distortion can give a site a gradient or an asymmetry that the structure's symmetry forbids. Where it makes a site's atoms differ, the largest is given. Vzz runs from −0.57 to −0.54 at Na, from −0.77 to −0.66 at Cr and from −5.46 to −5.14 at S2. An NQR line leaves out the hyperfine field of that order, which would split it."]}, "run_times": {"this_property": ["r²SCAN single point with electric field gradients (22 atoms, 90 k-points, spin-polarised): 1.7 min on 16 vCPUs (AMD EPYC)."]}}